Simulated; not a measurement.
{"formula": "Cs3AgHg2F9", "space_group": "P-3m1", "property": "orbital make-up of the electronic states", "method": {"name": "r²SCAN, with Löwdin's projections of the states", "program": "our DFT code", "known_error": "In our tests on 61 crystals, our DFT code and VASP agreed within 0.05 eV on a centre and 1 point on a share nine times in ten, but another choice of orbitals often changes a share by 10 to 60% of itself, and typically moves a centre by 0.1 eV, or by 0.3 for an early metal's d and 0.7 for a metal's p."}, "notes": ["Our DFT code projects the states on free atoms' orbitals, made orthogonal by Löwdin's method, and our own script averages over energy, so counts and shares are approximate.", "A shell's centre is the mean energy of the middle 80% of its filled states, over all its element's atoms, and its marks are the means around their 10% and 90% points. Its count includes its share of the bonds, so a formally empty shell has one too.", "What a shell has below the lowest energy that is counted, as in the 2s bands of N, O and F, is left out, so its count can be short.", "Energies are from the Fermi level, and states are counted down to −12 eV, or −17 for Cs 5p and Hg 5d. A shell may have gaps between its marks, so its centre is a mean and needn't be a level. Weight in a distant band can pull a mark far out, and the centre too.", "Densities of states are of both spins, and are converged to about 5%, except beside narrow peaks and in dips. Those at the Fermi level are averaged over about 0.1 eV, so beside a steep edge they take in its tail.", "The empty d shell of Cs isn't projected on, though those of Ca, Sr and Ba are. So the other atoms' figures take in part of that weight, and can read up to about a fifth higher than they would beside one of those three.", "The rest of the states lies in shells that aren't named, such as most elements' outer s, or in no orbital, as between the atoms. Most metals' empty p shells aren't projected on, so their neighbours' counts and shares take in part of that weight.", "These states are calculated without spin–orbit coupling, which would split Cs 5p and Hg 5d.", "The remaining notes are on the crystal's structure and ground state.", "Without a U, r²SCAN can turn an insulating oxide or halide with moments into a metal.", "r²SCAN can give a metal moments that are too large, or that the real one lacks, and can choose the wrong order."], "caution": "The crystal's structure or ground state is in some doubt; see the notes after the results.", "values": {"filled_shells": {"Cs 5p": {"electrons_per_atom": 6.0, "centre_eV": -6.61, "lower_mark_eV": -7.0, "upper_mark_eV": -5.2}, "Ag 4d": {"electrons_per_atom": 9.4, "centre_eV": -2.62, "lower_mark_eV": -4.7, "upper_mark_eV": -0.9}, "Hg 5d": {"electrons_per_atom": 9.9, "centre_eV": -5.14, "lower_mark_eV": -6.6, "upper_mark_eV": -2.4}, "F 2p": {"electrons_per_atom": 5.7, "centre_eV": -3.33, "lower_mark_eV": -5.8, "upper_mark_eV": -2.1}}, "states_at_the_fermi_level_per_eV_per_atom": 0.14, "mean_states_per_eV_per_atom_in_ranges_from_the_fermi_level": {"−1.5 to 0 eV": 0.19, "−0.3 to 0 eV": 0.1, "0 to 0.3 eV": 0.22, "0 to 1.5 eV": 0.045}, "shares_at_the_fermi_level_percent": {"Ag 4d": 48, "F 2p": 42, "Hg 5d": 7, "the rest": 3}, "states_at_the_fermi_level_per_eV_per_atom_of_its_element": {"Ag 4d": 1.01, "Hg 5d": 0.077, "F 2p": 0.097}}, "structure": {"cell": {"a": 6.407, "c": 7.855}, "sites": [["Cs", "1a", 0, 0, 0], ["Cs", "2d", "1/3", "2/3", 0.3351], ["Ag", "1b", 0, 0, 0.5], ["Hg", "2d", "1/3", "2/3", 0.8281], ["F", "3e", 0.5, 0, 0], ["F", "6i", 0.1646, 0.8354, 0.6634]], "relaxed_in": "r²SCAN", "starting_structure": "a calculated one from the Alexandria database"}, "ground_state": {"method": "r²SCAN", "program": "our DFT code", "energy_above_hull_meV_per_atom": 16, "magnetic_order": "antiferromagnetic", "kind_of_order_is_decided_in_this_method": false}, "notes_on_the_results": {"notes": ["Within 1.5 eV of the Fermi level the density of states, per eV and atom and averaged over about 0.1 eV, is highest (0.37) at −0.50 eV. It stays above half of that from −0.62 to −0.33 eV. Unaveraged, it is under 0.002, as in a gap or a very light band, from about +0.22 to +1.42 eV.", "The remaining notes are on the crystal's structure and ground state.", "The magnetic order is undecided, since the lowest states are too close to rank with confidence.", "The Ag ions lie on a symmetry axis and, by a rough count from the net moment, may have their d level partly filled, and no run started from a Jahn–Teller distortion that alternates from ion to ion. So r²SCAN could have missed a gap that needs such a distortion, or an order of the orbitals or charges.", "The ground state's Fermi level lies about 0.2 eV below a gap of about 1.2 eV, with 2 holes between them for every 30 atoms."]}, "run_times": {"this_property": ["Our DFT code, r²SCAN single point with density of states (30 atoms, 147 k-points, 720-point k-mesh for the density of states, spin-polarised): 96 s on 16 vCPUs (Intel Xeon)."]}}